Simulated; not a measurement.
{"formula": "MgFeF4", "space_group": "C2/c", "property": "refractive index and optical absorption", "method": {"name": "r²SCAN+U by independent particles, moved to HSE06's gap, without excitons, local fields, phonons or spin–orbit coupling", "program": "dft", "known_error": "We have no test on magnets, and in our tests on 54 other crystals with direct gaps over 1.2 eV, it missed the refractive index measured below the gap by 3% on average."}, "notes": ["In a magnet one shift for all transitions is crude, and those within an ion's own shell, which colour many such crystals, are missing.", "The onsets share the error of HSE06's gap. In our tests on 44 magnetic insulators of 3d metals, HSE06 missed the measured gap, mostly an edge of absorption, by 0.7 eV on average, and was usually too wide.", "The remaining notes are on the crystal's structure and ground state.", "In our tests on five chlorides and bromides, the gap in r²SCAN with a U was up to 1.5 eV too narrow. We have tested no fluoride, whose gap may be several eV too narrow.", "r²SCAN+U can choose the wrong magnetic order, or give one to a crystal that really has none."], "caution": "Some of these results are doubtful; see the notes after them.", "structure": {"cell": {"a": 6.861, "b": 10.843, "c": 4.915, "beta": 132.74}, "sites": [["Mg", "4e", 0, 0.0867, 0.25], ["Fe", "4e", 0, 0.654, 0.25], ["F", "8f", 0.1842, 0.2032, 0.1834], ["F", "8f", 0.2337, 0.0432, 0.7853]], "relaxed_in": "r²SCAN+U (U = 2.5 eV on Fe)", "starting_structure": "a calculated one from the Alexandria database"}, "values": {"refractive_index_at_long_wavelengths": 1.48, "electronic_permittivity": 2.18, "refractive_index_at_589_nm": 1.49, "birefringence_at_long_wavelengths": 0.007, "birefringence_at_589_nm": 0.008, "abbe_number": 81, "onset_of_direct_absorption_at_1_per_μm_eV": 6.26, "onset_above_band_gap_eV": 2.25, "onset_of_direct_absorption_at_10_per_μm_eV": 7.97, "direct_absorption_at_589_nm_per_μm": 0, "efficiency_of_an_ideal_solar_cell_0.5_μm_thick_by_direct_absorption_percent": 0.0}, "ground_state": {"method": "r²SCAN+U", "program": "dft", "energy_above_hull_meV_per_atom": 53, "magnetic_order": "antiferromagnetic", "kind_of_order_is_decided_in_this_method": false}, "notes_on_the_results": {"notes": ["Every transition is moved up by 0.73 eV, which makes the least direct gap 4.05 eV, as in HSE06. The band gap in HSE06 is 4.01 eV, and without phonons nothing is absorbed between the two.", "The transition across r²SCAN+U's least direct gap is forbidden or nearly so: its Kane energy 2|p|²/m is under 0.01 eV. No transition at that point up to 3.0 eV higher has a mean Kane energy of 1 eV.", "Direct absorption that is under 1 per μm, but can still matter in a thick piece, begins at the least direct gap of 4.05 eV.", "Some polarisation reaches 1 per μm at 4.30 eV, but from 5.17 to 6.22 eV none does, and only at 7.31 eV do they all. The first polarisation lies along b and the last at 20° from a, 90° apart. In between, the strongest absorption falls back to 0.00 per μm, at 4.51 eV.", "Up to 11 eV, the mean ε₂, smoothed by 0.1 eV, has a peak of 1.4 at 9.9 eV.", "A weaker band lies below the main absorption, and the onset at 1 per μm may be either's.", "The remaining notes are on the crystal's structure and ground state.", "The magnetic order is undecided, since the lowest states are too close to rank with confidence."]}, "run_times": {"this_property": ["HSE06 single point with band energies (24 atoms, 18 k-points, bands at 6 k-points, spin-polarised): 37 s on 16 vCPUs (AMD EPYC).", "r²SCAN+U single point with independent-particle optics (24 atoms, 144 k-points, 191 bands, k·p interpolation between the k-points, spin-polarised): 1.9 min on 16 vCPUs (AMD EPYC).", "r²SCAN+U single point with independent-particle optics (24 atoms, 144 k-points, 1 k-point for the optics, 56 empty bands, spin-polarised): 57 s on 16 vCPUs (AMD EPYC).", "Together these used 55 vCPU-minutes."]}}